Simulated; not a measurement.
{"formula": "InPSe2S2", "space_group": "P1", "property": "refractive index and optical absorption", "method": {"name": "r²SCAN+rVV10 by independent particles, moved to HSE06's gap, without excitons, local fields, phonons or spin–orbit coupling", "program": "dft", "known_error": "In our tests on 54 crystals with direct gaps over 1.2 eV, it missed the refractive index measured below the gap by 3% on average, while Abbe numbers were about a quarter too high, and absorption near the edge was often only half the measured."}, "notes": ["Local fields, which are strong in a molecule or a molecular ion, would lower the index most along its bonds, and can halve the birefringence.", "The onsets share the error of HSE06's gap. In our tests on 150 semiconductors to which it gave 1 to 4 eV, HSE06 missed the measured gap by 0.3 eV on average, and was up to about 1 eV too narrow in ionic ones.", "Coordinates of k are in the reciprocal axes of the conventional cell.", "The remaining notes are on the crystal's structure and ground state.", "The gap in r²SCAN+rVV10 is typically 20 to 30% too narrow, by our tests."], "values": {"refractive_index_at_long_wavelengths": 2.48, "electronic_permittivity": 6.16, "refractive_index_at_589_nm": 2.65, "refractive_index_at_589_nm_by_polarisation": {"at 40° from c": 2.58, "at 38° from a": 2.67, "at 53° from b": 2.72}, "birefringence_at_long_wavelengths": 0.116, "birefringence_at_589_nm": 0.144, "abbe_number": 11, "onset_of_direct_absorption_at_1_per_μm_eV": 3.14, "onset_above_band_gap_eV": 0.26, "onset_of_direct_absorption_at_10_per_μm_eV": 3.44, "direct_absorption_at_589_nm_per_μm": 0, "efficiency_of_an_ideal_solar_cell_0.5_μm_thick_by_direct_absorption_percent": 2.9}, "structure": {"cell": {"a": 5.8, "b": 5.795, "c": 6.107, "alpha": 117.2, "beta": 117.61, "gamma": 90.2}, "sites": [["In", "1a", 0, 0, 0], ["P", "1a", 0.7652, 0.2468, 0.4999], ["Se", "1a", 0.4376, 0.8716, 0.249], ["Se", "1a", 0.6257, 0.5631, 0.7462], ["S", "1a", 0.1092, 0.1698, 0.7384], ["S", "1a", 0.8394, 0.3673, 0.2664]], "relaxed_in": "r²SCAN+rVV10", "starting_structure": "a calculated one from the Open Quantum Materials Database"}, "ground_state": {"method": "r²SCAN+rVV10", "program": "dft", "energy_above_hull_meV_per_atom": 26, "magnetic_order": "none"}, "notes_on_the_results": {"notes": ["Every transition is moved up by 0.61 eV, which makes the least direct gap 3.09 eV, as in HSE06. The band gap in HSE06 is 2.87 eV, and without phonons nothing is absorbed between the two.", "The transition across r²SCAN+rVV10's least direct gap, at the zone-boundary point k = (0.5, −0.5, 0), is allowed: its Kane energy 2|p|²/m is 1.23 eV, as a mean over polarisations.", "Some polarisation reaches 1 per μm at 3.10 eV, and at 3.38 eV all of them do, a spread of 0.28 eV. The first polarisation lies at 37° from c and the last at 21° from a, 85° apart.", "Up to 10 eV, the mean ε₂, smoothed, has peaks of 10 at 5.2 eV and 6.4 at 8.6 eV.", "Sunlight (AM1.5G) offers 2.6 mA/cm² above the band gap of 2.87 eV, of which a film 500 nm thick on a mirror, with no reflection at its front, absorbs 1.2 by direct transitions. With only the radiative loss of a perfect absorber with that gap, a film's efficiency would be 2.9%."]}, "run_times": {"this_property": ["HSE06 single point with band energies (6 atoms, 4×4×4 k-mesh, bands at 1 k-point): 24 s on 16 vCPUs (AMD EPYC).", "r²SCAN+rVV10 single point with independent-particle optics, 2 runs (6 atoms, 120 k-points): 39 s (1 k-point for the optics, 12 empty bands) and 7.6 min (29 empty bands) on 4 vCPUs (AMD EPYC).", "Together these used 39 vCPU-minutes."]}}